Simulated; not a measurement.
{"property": "binding of a point defect to a dislocation", "host": "GaAs", "host_structure": "zinc-blende", "dislocation": "perfect 60° dislocation", "burgers_vector": "1/2⟨110⟩, 4.01 Å long", "line": "⟨110⟩", "glide_plane": "{111}", "core": "Ga core", "form": "glide set, with a 5/7 ring and a single period (rings as seen along the line)", "defect": "Si in place of Ga", "series": ["Substitutes for Ga, and its vacancy, at the perfect 60° dislocation (Ga core) in GaAs, by defect", "Si in place of Ga at the dislocations of GaAs, by dislocation"], "definition": "The defect's energy in the perfect crystal less that at its best place found at the core, each over the same cell without it, so that a positive value means attraction. The defect is defined by the atoms added and removed, and may take any shape. The main value has the Fermi level at the middle of each method's own gap, and on each side the charge that HSE06 makes stable there, among those found. The cores' own bands keep their filling.", "cell": "A periodic cell of 576 atoms, 16.0 Å long along the line, has two straight dislocations of opposite sign. Each lies 20 Å from the nearest other, and the cell was strained to cancel its mean stress, except along the line. They were begun undissociated, and the cell is too small for widely split partials. The two cores are chemically unlike, and can carry opposite charges, which shifts each one's electrostatic potential. One dislocation takes the defect.", "method": "Plane-wave PAW DFT in our DFT code, at 0 K, with no vibrations or spin–orbit coupling. Every run has a cutoff of 330 eV (the middle of its fade, and below the program's default for many elements), with our DFT code's larger frozen core for As, and Gaussian smearing of 0.01 eV. r²SCAN relaxed the structures, at its own lattice. The values in HSE06 and a dielectric-dependent r²SCAN hybrid (8.6% exact exchange, which is 1/ε∞ in r²SCAN) are single points on those. Each supercell's energy follows our DFT code's search for lower electronic states, magnetic ones included. The reference is a perfect supercell of 576 atoms with the same length along the line. Forces are under 0.02 eV/Å, at the k-point (¼, ¼, ¼). Charged cells have Kumagai and Oba's correction, with r²SCAN's static permittivity (a mean of 13.7), and the two cells are aligned by the potential at the atoms farthest from the cores. A charge counts only where our own test finds its carriers bound to the defect, and not spread through the cell or along a core. A carrier that only a hybrid's own relaxation would trap is missed.", "search": "At the core the learned potential PET-MAD made 56 relaxations, from unlike sites and from random leaps. At each charge of the main search another learned potential relaxed 34 starts. DFT relaxed 25 structures: the lowest of those and some sites picked for their strain or bonding, and at other charges its own lowest and some with a bond opened. The perfect crystal was searched likewise, with 6 in DFT.", "known_errors": "This kind of calculation missed its small check against measurements. In Si, r²SCAN binds neutral O 44% and neutral B 90% more strongly than measured, and neutral Au 53% more weakly, though measurements average over sites. A weaker check of sites, mostly against images of nitride alloys, passed with 9 of 10: in eight cases in GaN, AlN and diamond (four from one experiment) r²SCAN puts the solute on the observed side of the core, as its size alone would, and in GaN it picks the dislocation that gathers more Al, but not the one that gathers more Mg. Binding energies in other hosts, and the charge levels, are unchecked. In 15 repeats, a cell with 1.8 times the atoms changed r²SCAN's binding by 0.025 eV (3%) on average, and by up to 0.08 eV (20%) for a charged dopant in GaAs. In 5, a longer line changed it by 0.016 eV (1%) on average. In 29 random cases, two searches from different seeds, one twice as wide and neither with exchanges of atoms, gave main values within 0.05 eV in 25. For a vacancy and an interstitial in SiC they differed by 0.6 and 0.7 eV (19 and 66%). In 6 cases the energy at some charge differed by over 0.1 eV, so the other charges and the levels are less sure. On 67 bindings in 14 semiconductors, r²SCAN in VASP differed by 0.024 eV (2%) on average, and at most by 0.18 eV (43%), for Cu in InP. That leaves out five in which VASP ended in another spin state, and those in which it gave no value. In 58 tests of r²SCAN, PBEsol and RPBE on small cells, these settings gave forces within 0.5% of those at 600 eV with the default cores.", "doubts": ["A charged defect's binding here includes the electrostatic potential of a charged line, which depends on the distance to the other core, and in a real crystal on its screening."], "charge": {"at_the_core": -1, "in_the_perfect_crystal": 1}, "binding_energy_eV": {"r²SCAN": 0.48, "HSE06": 0.43, "dielectric-dependent r²SCAN hybrid": 0.49}, "agreement": "All find attraction. They span 0.06 eV, or 13% of their mean size.", "by_charge": {"+1": {"r²SCAN at the core": "4 As at 2.34–2.39 Å, 0.0 μB", "r²SCAN in the perfect crystal": "4 As at 2.40 Å, 0.0 μB", "binding_eV": {"r²SCAN": 0.4, "HSE06": 0.42}}, "0": {"r²SCAN at the core": "2 As + 2 Ga at 2.34–2.63 Å, 1.0 μB", "r²SCAN in the perfect crystal": "leaves electrons in a band"}, "−1": {"r²SCAN at the core": "2 As + 2 Ga at 2.34–2.55 Å, 0.0 μB", "r²SCAN in the perfect crystal": "3 As at 2.40 Å, 0.0 μB, and metastable, as freeing carriers to a band gains 1.30 eV"}, "−3": {"r²SCAN at the core": "leaves electrons in a band", "r²SCAN in the perfect crystal": "not calculated"}}, "charge_levels": {"about": "Transitions between the charges that count, in eV above the perfect crystal's valence edge, so with no shallow, hydrogen-like ones. HSE06 has only the charges that r²SCAN makes stable in or near its gap, at the core or in the crystal. The core's are given only within the window in which the clean core stays neutral, as judged by the clean array's bands and by opening or forming a bond to trap two carriers, with like trials of one.", "r²SCAN": {"crystal's_gap": 0.96, "in_the_perfect_crystal": "none found", "window": [0.16, 0.72], "at_the_core": {"+1/−1": 0.44}, "binding_eV_with_the_Fermi_level_at_the_window's_ends": [0.4, 0.96]}, "HSE06": {"crystal's_gap": 1.36, "in_the_perfect_crystal": "none found", "window": [0.17, 1.08], "at_the_core": {"+1/−1": 0.68}, "binding_eV_with_the_Fermi_level_at_the_window's_ends": [0.42, 1.22]}}, "by_place": {"about": "r²SCAN's binding at each unlike place that it relaxed, with the charge +1 there and in the perfect crystal. It leaves out 2 where the defect didn't hold that charge or the other dislocation changed, which may be lower.", "columns": ["x from the core's middle (Å)", "y", "the clean site's volume (% over the crystal's)", "nearest atoms", "binding (eV)"], "rows": [[1.7, 4.0, -6.6, "4 As at 2.34–2.39 Å", 0.4], [2.2, 0.8, -1.6, "3 As + 1 Ga at 2.37–2.42 Å", 0.24], [-1.7, 4.0, -6.4, "4 As at 2.34–2.37 Å", 0.17], [-9.5, -9.4, 0.2, "4 As at 2.39–2.40 Å", 0.03, "between the dislocations"], [-0.2, 1.1, 16.6, "2 As + 1 Ga at 2.30–2.45 Å", -0.36]]}, "structures_in_r²SCAN": {"about": "Of the main states. Atoms are given in Å from the guest, with z along the line, and at the core y normal to {111}. The crystal's nearest neighbours are 2.45 Å apart. A Löwdin charge depends on its basis, and suits only a comparison of the two places.", "clean_core": {"period_ang": 4.01, "in_8.02_ang_of_line": {"rings_of_3_4_5_or_7_atoms": {"5": 2, "7": 6}, "atoms_without_their_four_usual_neighbours": {"Ga bonded to 2 As and 1 Ga": 2, "Ga bonded to 3 As and 1 Ga": 2}}, "shortest_and_longest_bonds_ang": {"Ga–As": [2.38, 2.65], "Ga–Ga": [2.42, 2.42]}, "least_and_greatest_bond_angle_deg": [93, 143]}, "at_the_core": {"ang_from_the_core's_middle": 1.0, "side": "the extra half-plane's (compressed)", "clean_site's_Voronoi_volume_percent_over_the_crystal's": 16.6, "clean_site's_neighbours": {"As": 2, "Ga": 1}, "electron's_potential_energy_at_the_clean_site_over_the_far_atoms'_eV": -0.15, "nearest_atoms": "2 As + 2 Ga at 2.34–2.55 Å", "ang_off_its_site": 0.88, "host_atoms_that_moved_over_0.3_bonds": 0, "Lowdin_charge_e": 0.13, "moment_added_to_the_cell_muB": 0.0, "charge_correction_eV": 0.06, "atoms": ["Si 0.00 0.00 0.00", "As -0.40 2.30 0.08", "As -1.93 -1.20 0.62", "Ga 2.12 -0.22 1.27", "Ga 0.11 -0.17 -2.54", "Ga -3.22 -0.50 -1.45", "Ga 1.90 3.02 -0.20", "Ga 2.47 -0.33 -2.62", "As 3.38 -1.28 -0.57", "Ga -1.46 3.01 -1.97", "Ga -1.25 -3.64 0.91", "Ga -1.50 3.00 2.11", "As 2.89 2.08 1.76", "As -1.89 -1.29 -3.33", "Ga -3.16 -0.41 2.57", "As 2.95 2.07 -2.22", "As -0.32 2.01 -3.86"]}, "in_the_perfect_crystal": {"nearest_atoms": "4 As at 2.40 Å", "ang_off_its_site": 0.0, "host_atoms_that_moved_over_0.3_bonds": 0, "Lowdin_charge_e": 0.38, "moment_added_to_the_cell_muB": 0.0, "charge_correction_eV": 0.06, "atoms": ["Si 0.00 0.00 0.00", "As 0.00 2.40 0.00", "As -2.26 -0.80 0.00", "As 1.13 -0.80 -1.96", "As 1.13 -0.80 1.96", "Ga 3.49 0.02 -1.98", "Ga -1.17 3.26 -2.03", "Ga 3.49 0.02 1.98", "Ga -3.46 0.02 -2.03", "Ga 1.14 -3.29 -1.98", "Ga -1.17 3.26 2.03", "Ga 1.14 -3.29 1.98", "Ga 2.34 3.26 0.00", "Ga -3.46 0.02 2.03", "Ga -2.29 -3.29 0.00", "Ga -0.03 0.02 -4.01", "Ga -0.03 0.02 4.01"]}}, "run_times": ["r²SCAN relaxation of the host alone in the dipole's cell, with a search for lower electronic states, in our DFT code (576 atoms): 45 s on one H200.", "a search of a defect's sites and shapes, with the learned potential PET-MAD, 2 runs (576 atoms): 178 to 243 s each on 16 vCPUs (AMD EPYC).", "r²SCAN relaxation of the defect in the dipole's cell, with a search for lower electronic states, in our DFT code, 25 runs (576 atoms): 49 to 333 s each on one H100.", "relaxations with a learned potential, and not DFT, 7 runs (576 atoms): 4 to 10 s each on one shared H100.", "r²SCAN relaxation of the host after the guest has left, in the dipole's cell, with a search for lower electronic states, in our DFT code, 2 runs (576 atoms): 54 to 90 s each on one H100.", "HSE06 single point of the defect in the dipole's cell, with a search for lower electronic states, in our DFT code, 2 runs (576 atoms): 100 to 101 s each on one H100.", "HSE06 single point of the host alone in the dipole's cell, with a search for lower electronic states, in our DFT code (576 atoms): 92 s on one H200.", "r²SCAN relaxation of carriers that the clean core traps, in the dipole's cell, with a search for lower electronic states, in our DFT code, 5 runs (576 atoms): 67 to 129 s each on one H100.", "r²SCAN relaxation of carriers that the clean core traps, in the dipole's cell, with a search for lower electronic states, in our DFT code (576 atoms): 73 s on one H200.", "dielectric-dependent r²SCAN hybrid single point of the defect in the dipole's cell, with a search for lower electronic states, in our DFT code (576 atoms): 130 s on one H100.", "dielectric-dependent r²SCAN hybrid single point of the host alone in the dipole's cell, with a search for lower electronic states, in our DFT code (576 atoms): 111 s on one H200.", "r²SCAN relaxation of the host alone in the perfect supercell, with a search for lower electronic states, in our DFT code (576 atoms): 41 s on one H100.", "r²SCAN relaxation of the defect in the perfect supercell, with a search for lower electronic states, in our DFT code, 6 runs (576 atoms): 44 to 122 s each on one H200.", "HSE06 single point of the defect in the perfect supercell, with a search for lower electronic states, in our DFT code (576 atoms): 89 s on one H200.", "HSE06 single point of the host alone in the perfect supercell, with a search for lower electronic states, in our DFT code (576 atoms): 87 s on one H200.", "dielectric-dependent r²SCAN hybrid single point of the defect in the perfect supercell, with a search for lower electronic states, in our DFT code (576 atoms): 124 s on one H200.", "dielectric-dependent r²SCAN hybrid single point of the host alone in the perfect supercell, with a search for lower electronic states, in our DFT code (576 atoms): 114 s on one H200."]}